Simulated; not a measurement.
{"material": "amorphous C₅₁H₂₈Si₂₁ at 2.037 g/cm³", "family": "covalent amorphous films", "design": {"base": "C", "second": "H", "second_percent": 28, "third": "Si", "third_percent": 21, "fourth": null, "fourth_percent": 0, "packing": 82}, "nominal_atomic_percent": {"C": 51.0, "H": 28.0, "Si": 21.0}, "method": "One cell of this glass, which learned potentials quenched from the melt and DFT then relaxed. One cell's values scatter about the glass's. Springs hindered gas molecules from forming while it was hot, and where there is Si they also hinder any O from bonding to C or H. The density is an input. So fast a quench leaves far more dangling bonds than a real film has, and the composition may really crystallise or unmix. VASP then calculated the cells in r²SCAN+rVV10 at one k-point, without spin. A cell counts as relaxed if no force is over 0.15 eV/Å. A learned potential proposes how the ions follow a strain or a field, and directions in which it slides are pinned. That can leave one cell's modulus a fifth too high. The moduli are Voigt's averages, an upper bound. Neighbours are counted within 0.4 Å of the sum of their covalent radii but not across four-membered rings, and their means are over the atoms other than hydrogen. The mean bond length averages each kind of bond's median, and leaves out bonds to hydrogen. The formation energy is from the elements' crystals and molecules, whose runs had their own cutoff and k-meshes, with no correction. The electrons' responses are plain r²SCAN's. The spectrum is of independent electrons on a finer mesh, with the empty bands raised by HSE06's shift. The index is at 633 nm, from ε∞ in a finite field, with that spectrum's dispersion. A defect's absorption can pull a cell's index below √ε∞.", "check_against_measurements": {"summary": "Against measurements on deposited films, at their measured densities, this method's mean error, and its root-mean-square error in a change, were: Young's modulus 15% high and 31% (9 cases, and 4 with no value); index 31% high and 76% (10 cases, and 7 with no value); dielectric constant κ 4% low and 23% (13 cases, and 1 with no value). Over amorphous materials of all sorts, they were 1% high and 2% for 50 bond lengths, and 1% high and 13% for 53 coordination numbers. The index did no better than predicting no change. No formation energy or thermal conductivity was compared.", "properties": {"Young's modulus": {"bar": "missed, with an error in a change of 31%, against a bar of 22% and 143% for predicting no change", "least_change_taken_as_resolved": "37%"}, "dielectric constant κ": {"bar": "missed, with an error in a change of 23%, against a bar of 15% and 40% for predicting no change", "least_change_taken_as_resolved": "27%"}, "mean bond length": {"bar": "missed, with an error in a change of 2.7% among films, against a bar of 2% and 22% for predicting no change", "least_change_taken_as_resolved": "4%"}, "mean coordination number": {"bar": "missed, with an error in a change of 13% (15% among films), against a bar of 10% and 69% for predicting no change", "least_change_taken_as_resolved": "17%"}}, "failed": {"refractive index": "an error in a change of 76%, against a bar of 3.5% and 18% for predicting no change"}}, "caution": "Some of these results are doubtful; see the notes after them.", "atoms_in_the_cell": {"C": 62, "H": 34, "Si": 25}, "density_g_per_cm3": 2.037, "youngs_modulus_gpa": 109.232, "mean_coordination": 3.494, "mean_bond_length_angstrom": 1.767, "formation_energy_ev_per_atom": 0.18, "pressure_gpa": 0.399, "bulk_modulus_gpa": 75.575, "shear_modulus_gpa": 43.377, "failures": [], "structure_from_the_learned_potential": {"cubic_cell_side_angstrom": 10.648, "positions_angstrom": {"C": [[0.653, 0.542, 6.52], [4.686, 4.179, 7.11], [6.871, 2.912, 8.422], [0.045, 0.551, 2.337], [6.479, 6.215, 8.488], [6.237, 2.379, 2.923], [8.364, 1.134, 2.667], [9.491, 8.794, 9.448], [3.497, 4.112, 9.355], [9.879, 8.265, 3.512], [7.726, 0.249, 0.12], [7.72, 2.131, 4.839], [3.464, 6.895, 8.349], [5.637, 6.613, 5.825], [10.034, 0.992, 6.019], [8.754, 7.629, 2.954], [2.884, 0.944, 3.498], [4.767, 9.149, 10.184], [9.036, 10.606, 0.539], [1.936, 8.22, 0.156], [9.871, 1.002, 4.6], [1.741, 0.655, 5.636], [7.093, 6.615, 6.178], [8.637, 1.397, 4.04], [6.709, 6.315, 3.209], [7.113, 1.543, 2.121], [9.757, 4.542, 4.711], [4.972, 2.872, 2.464], [1.137, 0.581, 1.354], [3.013, 0.487, 6.4], [6.626, 2.788, 4.223], [1.628, 0.772, 4.259], [3.979, 5.645, 3.14], [9.366, 0.507, 1.852], [7.831, 6.961, 3.793], [6.42, 10.501, 6.857], [8.486, 7.661, 1.579], [5.631, 2.895, 9.05], [8.068, 7.041, 5.196], [5.862, 3.631, 6.342], [6.412, 6.444, 1.844], [8.1, 2.995, 9.276], [4.516, 3.643, 8.515], [7.531, 6.452, 7.465], [5.996, 9.333, 4.015], [2.129, 3.929, 1.77], [9.233, 7.602, 5.739], [6.924, 2.968, 7.001], [10.125, 7.59, 9.053], [4.635, 2.784, 1.155], [9.922, 9.758, 10.395], [5.885, 3.787, 4.939], [7.354, 7.121, 1.04], [0.321, 5.684, 1.092], [7.947, 2.279, 6.237], [2.139, 0.303, 9.36], [1.429, 5.198, 1.914], [10.121, 8.248, 4.866], [5.546, 9.284, 7.002], [9.033, 1.593, 6.795], [0.313, 0.753, 3.714], [6.844, 1.093, 0.787]], "H": [[5.383, 9.152, 0.44], [3.758, 0.858, 4.131], [3.784, 10.567, 5.897], [6.623, 0.326, 7.819], [10.231, 3.606, 4.418], [5.458, 9.174, 9.348], [7.382, 10.247, 6.412], [4.0, 8.118, 2.025], [4.636, 9.537, 7.543], [6.381, 7.093, 9.132], [9.946, 5.273, 3.928], [8.511, 8.971, 8.989], [6.676, 5.376, 9.157], [9.174, 1.565, 7.857], [10.325, 2.871, 1.138], [10.508, 1.562, 9.171], [5.959, 0.617, 6.235], [5.559, 10.334, 3.981], [2.863, 1.976, 3.121], [0.353, 8.752, 5.244], [7.188, 7.25, 10.633], [10.552, 8.795, 2.852], [9.191, 8.171, 0.949], [8.686, 4.39, 4.789], [7.844, 3.471, 10.224], [10.331, 4.9, 0.677], [6.072, 8.554, 7.62], [8.561, 2.047, 9.535], [3.432, 1.435, 6.753], [7.06, 9.465, 4.209], [7.429, 10.537, 9.789], [5.884, 8.89, 3.029], [10.36, 6.39, 1.652], [8.854, 3.599, 8.764]], "Si": [[9.369, 6.841, 7.494], [4.609, 6.052, 1.353], [5.137, 8.383, 5.396], [2.25, 6.353, 3.202], [2.806, 0.002, 1.907], [1.893, 10.321, 7.661], [5.401, 1.804, 10.535], [1.092, 2.498, 0.886], [10.52, 5.129, 6.317], [2.285, 5.438, 8.782], [3.665, 7.645, 10.159], [5.44, 5.554, 4.299], [3.097, 4.105, 5.921], [2.861, 8.304, 5.008], [1.267, 2.03, 9.236], [3.609, 4.094, 0.509], [2.5, 8.352, 2.015], [4.909, 6.061, 7.466], [1.885, 6.129, 5.596], [1.346, 3.712, 7.465], [1.072, 9.981, 10.581], [3.794, 0.115, 10.325], [2.364, 7.976, 7.227], [0.841, 6.807, 10.15], [3.545, 3.846, 3.348]]}}, "structure_relaxed_by_dft": {"cubic_cell_side_angstrom": 10.648, "positions_angstrom": {"C": [[0.677, 0.606, 6.531], [4.645, 4.152, 7.107], [6.843, 2.907, 8.412], [0.039, 0.568, 2.341], [6.465, 6.19, 8.503], [6.231, 2.346, 2.924], [8.353, 1.118, 2.673], [9.486, 8.798, 9.402], [3.464, 4.095, 9.368], [9.885, 8.262, 3.524], [7.694, 0.183, 0.137], [7.728, 2.167, 4.832], [3.433, 6.895, 8.326], [5.614, 6.61, 5.832], [10.053, 1.062, 6.026], [8.766, 7.614, 2.958], [2.89, 0.96, 3.475], [4.751, 9.155, 10.186], [9.026, 10.571, 0.55], [1.927, 8.212, 0.177], [9.884, 1.039, 4.606], [1.766, 0.695, 5.633], [7.076, 6.61, 6.182], [8.638, 1.413, 4.043], [6.701, 6.316, 3.199], [7.105, 1.507, 2.127], [9.707, 4.575, 4.717], [4.957, 2.818, 2.48], [1.121, 0.593, 1.346], [3.032, 0.541, 6.413], [6.617, 2.786, 4.212], [1.642, 0.799, 4.256], [3.972, 5.634, 3.117], [9.362, 0.501, 1.858], [7.83, 6.958, 3.793], [6.534, 10.489, 6.882], [8.521, 7.616, 1.575], [5.604, 2.875, 9.046], [8.05, 7.044, 5.2], [5.821, 3.628, 6.331], [6.418, 6.436, 1.828], [8.082, 2.988, 9.268], [4.481, 3.611, 8.512], [7.519, 6.439, 7.467], [6.018, 9.352, 4.059], [2.08, 3.874, 1.808], [9.216, 7.604, 5.755], [6.902, 2.998, 6.99], [10.084, 7.567, 9.083], [4.6, 2.761, 1.175], [9.905, 9.74, 10.41], [5.833, 3.783, 4.916], [7.387, 7.085, 1.024], [0.306, 5.632, 1.075], [7.956, 2.339, 6.233], [2.137, 0.307, 9.361], [1.418, 5.133, 1.899], [10.116, 8.245, 4.884], [5.63, 9.29, 7.045], [9.049, 1.667, 6.797], [0.32, 0.779, 3.718], [6.833, 1.05, 0.784]], "H": [[5.356, 9.126, 0.454], [3.783, 0.916, 4.094], [3.863, 0.044, 5.919], [6.773, 0.31, 7.843], [10.165, 3.63, 4.406], [5.454, 9.178, 9.357], [7.478, 10.216, 6.404], [4.013, 8.127, 1.988], [4.724, 9.579, 7.583], [6.359, 7.069, 9.15], [9.893, 5.319, 3.94], [8.586, 9.058, 8.821], [6.666, 5.346, 9.17], [9.182, 1.628, 7.862], [10.305, 2.896, 1.13], [10.476, 1.516, 9.17], [6.067, 0.615, 6.27], [5.572, 10.355, 4.032], [2.841, 1.955, 3.015], [0.329, 8.777, 5.276], [7.255, 7.181, 10.605], [10.549, 8.815, 2.867], [9.251, 8.09, 0.942], [8.63, 4.437, 4.803], [7.836, 3.48, 10.215], [10.324, 4.85, 0.633], [6.144, 8.547, 7.663], [8.551, 2.04, 9.532], [3.387, 1.49, 6.843], [7.089, 9.495, 4.229], [7.397, 10.453, 9.809], [5.877, 8.905, 3.073], [10.326, 6.3, 1.67], [8.839, 3.589, 8.749]], "Si": [[9.348, 6.813, 7.497], [4.606, 6.043, 1.325], [5.163, 8.397, 5.444], [2.249, 6.348, 3.177], [2.782, 10.632, 1.916], [1.889, 10.326, 7.651], [5.387, 1.805, 10.535], [1.061, 2.483, 0.86], [10.52, 5.129, 6.314], [2.266, 5.425, 8.79], [3.647, 7.642, 10.145], [5.421, 5.563, 4.298], [3.065, 4.104, 5.923], [2.893, 8.455, 4.921], [1.229, 2.016, 9.217], [3.62, 4.089, 0.519], [2.509, 8.351, 2.025], [4.897, 6.033, 7.47], [1.893, 6.148, 5.534], [1.328, 3.71, 7.456], [1.073, 9.964, 10.581], [3.778, 0.114, 10.353], [2.479, 8.026, 7.105], [0.829, 6.798, 10.186], [3.597, 3.818, 3.404]]}}, "notes_on_the_results": {"known_limit": "A later test found that the cells of amorphous C₅₁H₂₈Si₂₁ at 2.037 g/cm³ (a packing of 82) have partly unmixed. On average, Si is 40% of the atoms in a cell's richer half and 6% in the other, where a random mix would give about 27% and 15%. The means over the cells may therefore depend on their size, and needn't be a uniform film's. "}, "run_times": ["melt and quenches on learned NEPs in LAMMPS, and an anneal on PET-MAD-S 1.6, 6 runs (121 to 126 atoms): 4,216 to 7,573 s each on 4 vCPUs (AMD EPYC, Intel Xeon).", "r²SCAN+rVV10 relaxation in VASP, 5 runs (121 to 126 atoms): 393 to 686 s each on 16 vCPUs (AMD EPYC, Intel Xeon).", "r²SCAN response to a field in VASP, 3 runs (122 to 126 atoms): 1,165 to 1,721 s each on 16 vCPUs (AMD EPYC, Intel Xeon).", "r²SCAN response to a field in VASP (again, by damped steps, as the Born charges had missed their sum rule) (123 atoms): 6,641 s on 16 vCPUs (Intel Xeon).", "r²SCAN+rVV10 force constants in VASP, 3 runs (122 to 126 atoms): 359 to 765 s each on 16 vCPUs (AMD EPYC, Intel Xeon).", "r²SCAN+rVV10 elastic constants in VASP, 5 runs (121 to 126 atoms): 702 to 1,385 s each on 16 vCPUs (AMD EPYC, Intel Xeon).", "HSE06 levels in VASP, 4 runs (122 to 126 atoms): 76 to 918 s each on 16 vCPUs (AMD EPYC, Intel Xeon).", "r²SCAN optical spectrum in VASP, 4 runs (122 to 126 atoms): 368 to 1,039 s each on 16 vCPUs (AMD EPYC, Intel Xeon).", "r²SCAN response to a field in VASP, with no result: 100 s on 16 vCPUs (AMD EPYC)."]}